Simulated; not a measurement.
{"formula": "Y2Ag3ZnAl4", "space_group": "P-4m2", "property": "electric field gradients and quadrupole couplings", "method": {"name": "r²SCAN", "program": "dft", "known_error": "In our tests on 74 crystals, 83 quadrupole couplings of various elements lay typically 10% from the measured ones, and within 25% four times in five, though small ones can be far off."}, "notes": ["The gradients are for atoms at rest. Vzz is the tensor's principal value of largest size. A coupling is the size of eQVzz/h, for the isotope's tabulated quadrupole moment Q (Stone, IAEA, INDC(NDS)-0833, 2021). A site's number counts its element's sites in the structure's order."], "caution": "Some of these results are doubtful; see the notes after them.", "structure": {"cell": {"a": 4.248, "c": 10.803}, "sites": [["Y", "2g", 0, 0.5, 0.246], ["Ag", "1a", 0, 0, 0], ["Ag", "2g", 0, 0.5, 0.6374], ["Zn", "1b", 0.5, 0.5, 0], ["Al", "1c", 0.5, 0.5, 0.5], ["Al", "1d", 0, 0, 0.5], ["Al", "2g", 0, 0.5, 0.8666]], "relaxed_in": "r²SCAN", "starting_structure": "a calculated one from the Alexandria database"}, "values": {"sites": {"Y": {"Vzz_1e21_V_per_m2": 3.86, "asymmetry": 0.17}, "Ag1": {"Vzz_1e21_V_per_m2": -4.05, "asymmetry": 0.0}, "Ag2": {"Vzz_1e21_V_per_m2": 1.95, "asymmetry": 0.09}, "Zn": {"Vzz_1e21_V_per_m2": -2.43, "asymmetry": 0.0, "isotope": "67Zn", "quadrupole_coupling_size_MHz": 7.18, "highest_NQR_line_MHz": 2.15}, "Al1": {"Vzz_1e21_V_per_m2": -0.71, "asymmetry": 0.0, "Vzz_axis": "along c", "isotope": "27Al", "quadrupole_coupling_size_MHz": 2.53, "highest_NQR_line_MHz": 0.758}, "Al2": {"Vzz_1e21_V_per_m2": -0.67, "asymmetry": 0.0, "Vzz_axis": "along c", "isotope": "27Al", "quadrupole_coupling_size_MHz": 2.37, "highest_NQR_line_MHz": 0.712}, "Al3": {"Vzz_1e21_V_per_m2": -0.23, "asymmetry": 0.86, "Vzz_axis": "at right angles to c", "isotope": "27Al", "quadrupole_coupling_size_MHz": 0.815, "highest_NQR_line_MHz": 0.221}}}, "ground_state": {"method": "r²SCAN", "program": "dft", "energy_above_hull_meV_per_atom": 52, "magnetic_order": "none"}, "notes_on_the_results": {"notes": ["At Al3, a coarser mesh of k-points changes the gradient by 7%.", "By Löwdin's projections, Al1's p orbital along the axis of Vzz holds 0.95 electrons, and the two across it 0.80 each on average; Al2's p orbital along the axis of Vzz holds 0.95 electrons, and the two across it 0.80 each on average; Al3's p orbital along the axis of Vzz holds 0.96 electrons, and the two across it 0.96 each on average. These counts move charge from anions to cations, so they compare only between sites with like neighbours, and to about 0.03 electron. In our tests an imbalance of under 0.2 electron followed the gradient poorly.", "At Y, Ag1, Ag2 and Zn, a coarser mesh of k-points may change the gradient by up to a quarter, or by 0.04 × 10²¹ V/m² where it is small.", "Where the asymmetry is near 1, Vzz's sign and axis say little."]}, "run_times": {"this_property": ["r²SCAN single point with electric field gradients (10 atoms, 1,960 k-points): 19 s on 16 vCPUs (AMD EPYC).", "r²SCAN single point with electric field gradients (10 atoms, 968 k-points): 38 s on 4 vCPUs (AMD EPYC).", "r²SCAN single point (10 atoms, 432 k-points): 31 s on 4 vCPUs (AMD EPYC).", "Together these used 9.7 vCPU-minutes."]}}